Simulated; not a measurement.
{"formula": "NaFe2(SO3)2(OH)·H2O", "space_group": "P-1", "property": "electric field gradients and quadrupole couplings", "method": {"name": "r²SCAN+U+rVV10 (U = 2.5 eV on Fe)", "program": "dft", "known_error": "In our tests on 74 crystals, none a known magnet or with a U, 83 quadrupole couplings lay typically 10% from the measured ones, but small ones can be far off, and in four salts with nearly degenerate d orbitals Fe's Mössbauer splittings were mostly 1.6 to 3 times too large."}, "notes": ["The gradients are for atoms at rest. Vzz is the tensor's principal value of largest size. A coupling is the size of eQVzz/h, for the isotope's tabulated quadrupole moment Q (Stone, IAEA, INDC(NDS)-0833, 2021). A site's number counts its element's sites in the structure's order.", "The gradients are those of the magnetic state, whose order, uneven filling of the orbitals or slight distortion can give a site a gradient or an asymmetry that the structure's symmetry forbids. Where it makes a site's atoms differ, the largest is given. An NQR line leaves out the hyperfine field of that order, which would split it.", "Our tests had no ²H. Where water or a CH₃, NH₃ or NH₄ group turns, a measured coupling is an average, and can be far smaller.", "The remaining notes are on the crystal's structure and ground state.", "In our tests on oxides, the gap in r²SCAN with a U missed measured ones by 0.5 eV on average, and was about as often too wide as too narrow.", "r²SCAN+U+rVV10 can choose the wrong magnetic order, or give one to a crystal that really has none."], "caution": "Some of these results are doubtful; see the notes after them.", "structure": {"cell": {"a": 6.304, "b": 7.754, "c": 8.967, "alpha": 101.59, "beta": 109.39, "gamma": 111.32}, "sites": [["Na", "2i", 0.0756, 0.1849, 0.4177], ["Fe", "1a", 0, 0, 0], ["Fe", "1d", 0.5, 0, 0], ["Fe", "2i", 0.3156, 0.8302, 0.309], ["H", "2i", 0.0574, 0.5567, 0.7694], ["H", "2i", 0.1056, 0.7124, 0.9924], ["H", "2i", 0.1948, 0.4449, 0.233], ["S", "2i", 0.2563, 0.2546, 0.8005], ["S", "2i", 0.4323, 0.6897, 0.6474], ["O", "2i", 0.0118, 0.8373, 0.3482], ["O", "2i", 0.0831, 0.5063, 0.2026], ["O", "2i", 0.2032, 0.8518, 0.0683], ["O", "2i", 0.2351, 0.0771, 0.8624], ["O", "2i", 0.2907, 0.2571, 0.2421], ["O", "2i", 0.3208, 0.7345, 0.7694], ["O", "2i", 0.4166, 0.2591, 0.7055], ["O", "2i", 0.4592, 0.8535, 0.5706]], "relaxed_in": "r²SCAN+U+rVV10 (U = 2.5 eV on Fe)", "starting_structure": "a calculated one from the Materials Project"}, "values": {"sites": {"Na": {"Vzz_1e21_V_per_m2": -1.2, "asymmetry": 0.35, "Vzz_axis": "towards a neighbouring O", "isotope": "23Na", "quadrupole_coupling_size_MHz": 3.02, "highest_NQR_line_MHz": 1.54}, "Fe1": {"Vzz_1e21_V_per_m2": 13.1, "asymmetry": 0.1}, "Fe2": {"Vzz_1e21_V_per_m2": 19.1, "asymmetry": 0.21}, "Fe3": {"Vzz_1e21_V_per_m2": 19.4, "asymmetry": 0.12}, "H1": {"Vzz_1e21_V_per_m2": 3.24, "asymmetry": 0.11, "isotope": "2H", "quadrupole_coupling_size_MHz": 0.224, "highest_NQR_line_MHz": 0.174}, "H2": {"Vzz_1e21_V_per_m2": 3.65, "asymmetry": 0.02, "isotope": "2H", "quadrupole_coupling_size_MHz": 0.252, "highest_NQR_line_MHz": 0.19}, "H3": {"Vzz_1e21_V_per_m2": 3.32, "asymmetry": 0.1, "isotope": "2H", "quadrupole_coupling_size_MHz": 0.229, "highest_NQR_line_MHz": 0.178}, "S1": {"Vzz_1e21_V_per_m2": -21.4, "asymmetry": 0.1, "isotope": "33S", "quadrupole_coupling_size_MHz": 35.9, "highest_NQR_line_MHz": 18.0}, "S2": {"Vzz_1e21_V_per_m2": -20.4, "asymmetry": 0.04, "isotope": "33S", "quadrupole_coupling_size_MHz": 34.3, "highest_NQR_line_MHz": 17.1}, "O1": {"Vzz_1e21_V_per_m2": 12.3, "asymmetry": 0.19, "isotope": "17O", "quadrupole_coupling_size_MHz": 7.62, "highest_NQR_line_MHz": 2.27}, "O2": {"Vzz_1e21_V_per_m2": -11.9, "asymmetry": 0.9, "isotope": "17O", "quadrupole_coupling_size_MHz": 7.34, "highest_NQR_line_MHz": 1.98}, "O3": {"Vzz_1e21_V_per_m2": 8.62, "asymmetry": 0.15, "isotope": "17O", "quadrupole_coupling_size_MHz": 5.34, "highest_NQR_line_MHz": 1.59}, "O4": {"Vzz_1e21_V_per_m2": 12.5, "asymmetry": 0.32, "isotope": "17O", "quadrupole_coupling_size_MHz": 7.76, "highest_NQR_line_MHz": 2.28}, "O5": {"Vzz_1e21_V_per_m2": 12.8, "asymmetry": 0.17, "isotope": "17O", "quadrupole_coupling_size_MHz": 7.95, "highest_NQR_line_MHz": 2.37}, "O6": {"Vzz_1e21_V_per_m2": 12.5, "asymmetry": 0.17, "isotope": "17O", "quadrupole_coupling_size_MHz": 7.72, "highest_NQR_line_MHz": 2.3}, "O7": {"Vzz_1e21_V_per_m2": 12.9, "asymmetry": 0.3, "isotope": "17O", "quadrupole_coupling_size_MHz": 7.99, "highest_NQR_line_MHz": 2.35}, "O8": {"Vzz_1e21_V_per_m2": 13.1, "asymmetry": 0.19, "isotope": "17O", "quadrupole_coupling_size_MHz": 8.11, "highest_NQR_line_MHz": 2.41}}}, "ground_state": {"method": "r²SCAN+U+rVV10", "program": "dft", "energy_above_hull_meV_per_atom": 73, "magnetic_order": "ferrimagnetic"}, "notes_on_the_results": {"notes": ["Where the asymmetry is near 1, Vzz's sign and axis say little.", "The remaining notes are on the crystal's structure and ground state.", "One compound that might be among its lowest competing phases, Fe₇S₈ (from the Materials Project, space group P3_121, with 45 atoms in its primitive cell), went uncalculated, so the energy above the hull may be too low.", "Its opposed Fe moments are equal, as in an antiferromagnet, and it counts as ferrimagnetic only because no symmetry relates their sites.", "The electrons with a U may settle in several states, and this is the lowest that a search found in this cell."]}, "run_times": {"this_property": ["r²SCAN+U+rVV10 single point with electric field gradients (32 atoms, 120 k-points, spin-polarised): 80 s on 16 vCPUs (AMD EPYC)."]}}